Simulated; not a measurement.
{"material": "amorphous Al₀.₆Ca₀.₄O₁.₃ on GaN", "family": "amorphous insulators on GaN and silicon carbide", "design": {"channel": "GaN", "host": "Al", "guest": "Ca", "share": 0.4, "nitrogen": 0}, "what": "one cell of amorphous Al₀.₆Ca₀.₄O₁.₃", "formula": "Al30Ca20O65", "method": "Quenched from the melt with the learned potential PET-MAD, which also gave the vibrations, and relaxed with its cell in r²SCAN (our DFT code). The gap with vibrations is from one snapshot, so its difference from the gap at rest is noisy. A gap is at Γ. It passes over one filled level for every 20 anions, and up to as many empty ones that are spread over fewer than ten atoms. Our DFT code is version 0.2.0, and VASP is version 6.6.1, in our patched build r10. PET-MAD gives forces in two ways, as the gradient of its energy and by a quicker direct prediction, which needn't agree with it. This cell was quenched with the gradient, and the glasses in the method's own check against measurements with the direct forces. The optical permittivity is from r²SCAN in VASP.", "check_against_measurements": {"summary": "Barriers for holes were compared with 18 photoemission values from three groups, mostly of simple oxides on GaN. A change of insulator within one group's values was 0.63 eV off, against 1.03 eV for predicting no change, but among the metal oxides alone it was hardly better than predicting no change. Barriers for electrons failed the same check (1.6 eV off, no better than no change), and oxynitrides, the interface's own dipole and the other properties are unchecked.", "properties": {"barrier for holes": {"bar": "missed, with an error in a change of 0.63 eV, where 0.5 was allowed and predicting no change gives 1.03", "least_change_taken_as_resolved": "0.65 eV"}}, "failed": {"barrier for electrons": "an error in a change of 1.63 eV, against a bar of 0.50 and 1.60 for predicting no change"}}, "known_limit": "Against 12 measured cases on GaN and SiC, ten of this method's conduction edges were within about 0.8 eV, as often high as low. MgO's was about 3 eV too low, and that of an oxide of Al and Ti 1.5 eV too high. So a change in the barrier for electrons between insulators was no better than predicting none.", "caveats": ["By our own rule, a cell is partly crystallised if its cations' strongest Bragg peak is over half a perfect crystal's. Glassy ones have 0.15 to 0.4 of it, and some lie between.", "The hybrid's gaps of these glasses can miss those of real films by about 2 eV either way. Silica's is 9.9 eV against a measured 8.9 (Afanas'ev and Stesmans, 2000), and MgO's barriers on GaN are 2.3 eV for holes and 0.1 for electrons, against a measured 1.2 and 2.8 (Supardan and colleagues, 2019)."], "quench_ps": 13.8, "partly_crystallised": false, "density_g_cm3": 2.768, "optical_permittivity_zz": 2.711, "gap_ev": {"r2scan": 3.939, "hse06": 4.976, "dielectric_dependent_pbe0": 6.836, "dielectric_dependent_pbe0_with_vibrations": 6.27}, "cations": {"Al": {"anions_around": 4.033, "median_bond_angstrom": 1.761}, "Ca": {"anions_around": 5.45, "median_bond_angstrom": 2.366}}, "largest_force_left_ev_angstrom": 0.051, "structure_from_learned_potential": {"lattice_angstrom": [[11.687, 0.0, 0.0], [0.0, 11.687, 0.0], [0.0, 0.0, 11.687]], "sites_fractional": [["Al", 0.6681, 0.4949, 0.6558], ["O", 0.6296, 0.1967, 0.6896], ["O", 0.7299, 0.3861, 0.5687], ["O", 0.5491, 0.244, 0.4754], ["O", 0.3321, 0.4814, 0.3398], ["O", 0.2124, 0.7152, 0.756], ["Al", 0.9372, 0.9435, 0.5934], ["Al", 0.922, 0.4213, 0.991], ["O", 0.4084, 0.2825, 0.8097], ["Ca", 0.5533, 0.041, 0.5766], ["O", 0.2178, 0.5699, 0.1609], ["O", 0.0341, 0.8361, 0.6561], ["Ca", 0.8064, 0.3365, 0.792], ["Ca", 0.0048, 0.697, 0.9904], ["Ca", 0.1211, 0.9141, 0.1074], ["O", 0.9413, 0.24, 0.7052], ["O", 0.8476, 0.5508, 0.9675], ["Ca", 0.2217, 0.9976, 0.558], ["Ca", 0.5863, 0.1787, 0.2936], ["O", 0.0874, 0.148, 0.883], ["Al", 0.5432, 0.6744, 0.2881], ["Al", 0.802, 0.6203, 0.8376], ["O", 0.36, 0.3603, 0.5764], ["O", 0.8465, 0.9838, 0.7069], ["Al", 0.7701, 0.61, 0.0877], ["Al", 0.2651, 0.617, 0.856], ["O", 0.7207, 0.9145, 0.8804], ["O", 0.2365, 0.0788, 0.1635], ["O", 0.2426, 0.9459, 0.7483], ["O", 0.0671, 0.2713, 0.252], ["O", 0.7912, 0.9472, 0.2489], ["O", 0.3397, 0.5078, 0.786], ["Ca", 0.2756, 0.124, 0.8075], ["O", 0.6735, 0.7418, 0.3063], ["Al", 0.4179, 0.769, 0.051], ["Al", 0.945, 0.1814, 0.5695], ["O", 0.4705, 0.7642, 0.3858], ["O", 0.4319, 0.4558, 0.1018], ["O", 0.9869, 0.6181, 0.5745], ["Al", 0.3587, 0.5407, 0.206], ["Al", 0.0595, 0.2698, 0.7982], ["O", 0.1537, 0.5764, 0.9439], ["Ca", 0.1637, 0.684, 0.5569], ["O", 0.9971, 0.2846, 0.474], ["O", 0.9622, 0.042, 0.0838], ["O", 0.3192, 0.8767, 0.0788], ["Al", 0.3298, 0.8126, 0.4072], ["Al", 0.3188, 0.0792, 0.2947], ["O", 0.7126, 0.1097, 0.0973], ["O", 0.4509, 0.057, 0.2099], ["Al", 0.137, 0.845, 0.7813], ["Al", 0.9439, 0.2611, 0.3319], ["Al", 0.3173, 0.3727, 0.7237], ["Ca", 0.3916, 0.8161, 0.7226], ["O", 0.8523, 0.59, 0.2062], ["Al", 0.681, 0.7979, 0.9659], ["O", 0.3854, 0.6929, 0.9235], ["O", 0.0559, 0.5399, 0.332], ["Al", 0.8411, 0.06, 0.1663], ["Al", 0.397, 0.2281, 0.5139], ["Al", 0.3578, 0.0194, 0.0906], ["O", 0.6393, 0.0225, 0.4006], ["Al", 0.1348, 0.6521, 0.2632], ["O", 0.437, 0.6776, 0.1738], ["O", 0.2184, 0.7206, 0.3658], ["O", 0.7976, 0.1536, 0.515], ["O", 0.3757, 0.1102, 0.6025], ["O", 0.867, 0.9154, 0.4632], ["O", 0.7911, 0.7694, 0.6475], ["O", 0.5906, 0.886, 0.6725], ["O", 0.6027, 0.4213, 0.7727], ["O", 0.3282, 0.2023, 0.38], ["O", 0.8671, 0.3882, 0.3172], ["O", 0.6392, 0.5463, 0.0692], ["O", 0.31, 0.8163, 0.5557], ["Ca", 0.6454, 0.7589, 0.5147], ["Al", 0.9297, 0.7145, 0.6697], ["O", 0.7976, 0.5255, 0.7248], ["Ca", 0.1879, 0.358, 0.3696], ["Ca", 0.5902, 0.0394, 0.9522], ["Ca", 0.0968, 0.2008, 0.0803], ["O", 0.5854, 0.589, 0.5794], ["O", 0.5534, 0.8448, 0.037], ["Ca", 0.4732, 0.478, 0.4661], ["Ca", 0.865, 0.7741, 0.2725], ["O", 0.7873, 0.757, 0.0622], ["O", 0.8205, 0.3154, 0.0066], ["O", 0.2206, 0.3426, 0.0347], ["O", 0.8553, 0.142, 0.298], ["O", 0.075, 0.867, 0.9163], ["O", 0.6117, 0.3138, 0.1586], ["O", 0.6673, 0.6809, 0.8707], ["O", 0.1894, 0.2979, 0.7322], ["Al", 0.9498, 0.4846, 0.2409], ["Al", 0.1616, 0.4756, 0.0535], ["O", 0.9904, 0.3809, 0.8697], ["O", 0.0149, 0.456, 0.1025], ["Ca", 0.6023, 0.91, 0.2441], ["O", 0.9236, 0.7026, 0.8181], ["Al", 0.6823, 0.2474, 0.5555], ["O", 0.5565, 0.5248, 0.2965], ["Al", 0.5557, 0.2798, 0.791], ["Al", 0.6955, 0.2532, 0.0498], ["Ca", 0.9061, 0.4616, 0.5035], ["Al", 0.7335, 0.885, 0.7299], ["O", 0.4, 0.0888, 0.968], ["O", 0.2961, 0.957, 0.374], ["O", 0.0305, 0.0583, 0.5654], ["O", 0.0516, 0.7512, 0.1838], ["Al", 0.5704, 0.4567, 0.1641], ["Ca", 0.3957, 0.2864, 0.0137], ["O", 0.6088, 0.2368, 0.9264], ["Ca", 0.9454, 0.0125, 0.8864], ["Al", 0.793, 0.0277, 0.3935], ["Ca", 0.5212, 0.5482, 0.9042]]}, "structure_after_r2scan": {"lattice_angstrom": [[11.494, 0.073, -0.099], [0.073, 11.994, -0.169], [-0.099, -0.169, 11.54]], "sites_fractional": [["Al", 0.6638, 0.4882, 0.6575], ["O", 0.6275, 0.196, 0.6903], ["O", 0.7248, 0.3789, 0.5691], ["O", 0.5458, 0.2432, 0.4735], ["O", 0.34, 0.473, 0.3298], ["O", 0.2099, 0.7179, 0.7555], ["Al", 0.9361, 0.9457, 0.593], ["Al", 0.9212, 0.4242, 0.9953], ["O", 0.4036, 0.2858, 0.8089], ["Ca", 0.5544, 0.0379, 0.576], ["O", 0.2204, 0.5727, 0.1563], ["O", 0.0317, 0.8378, 0.6544], ["Ca", 0.8032, 0.3362, 0.7968], ["Ca", 0.0072, 0.7023, 0.9885], ["Ca", 0.1176, 0.9166, 0.1106], ["O", 0.9352, 0.232, 0.7141], ["O", 0.8541, 0.5541, 0.9685], ["Ca", 0.2213, 0.9944, 0.5596], ["Ca", 0.5822, 0.176, 0.2892], ["O", 0.0929, 0.1511, 0.8842], ["Al", 0.5454, 0.6776, 0.2858], ["Al", 0.8035, 0.6173, 0.8368], ["O", 0.3528, 0.3568, 0.5704], ["O", 0.842, 0.981, 0.7076], ["Al", 0.7753, 0.6125, 0.0917], ["Al", 0.2611, 0.6165, 0.8512], ["O", 0.7195, 0.9083, 0.8828], ["O", 0.2341, 0.075, 0.1595], ["O", 0.2424, 0.9463, 0.7525], ["O", 0.0705, 0.2685, 0.2587], ["O", 0.7907, 0.9536, 0.2437], ["O", 0.333, 0.5073, 0.7781], ["Ca", 0.2769, 0.126, 0.8036], ["O", 0.6772, 0.7431, 0.307], ["Al", 0.4158, 0.7688, 0.0495], ["Al", 0.9448, 0.1793, 0.5738], ["O", 0.4738, 0.7728, 0.3824], ["O", 0.4373, 0.4601, 0.0921], ["O", 0.9876, 0.6198, 0.5732], ["Al", 0.3631, 0.5411, 0.2012], ["Al", 0.0589, 0.2687, 0.802], ["O", 0.1515, 0.5736, 0.9402], ["Ca", 0.1672, 0.6805, 0.5517], ["O", 0.9933, 0.2826, 0.4836], ["O", 0.9638, 0.0481, 0.0825], ["O", 0.3166, 0.8771, 0.0737], ["Al", 0.3304, 0.816, 0.4074], ["Al", 0.3171, 0.0736, 0.2931], ["O", 0.714, 0.1171, 0.0946], ["O", 0.4509, 0.0509, 0.2081], ["Al", 0.1365, 0.8474, 0.7814], ["Al", 0.9451, 0.2643, 0.3365], ["Al", 0.3111, 0.3724, 0.72], ["Ca", 0.3918, 0.8183, 0.73], ["O", 0.8578, 0.5943, 0.2138], ["Al", 0.6806, 0.7953, 0.9663], ["O", 0.3837, 0.6906, 0.9207], ["O", 0.0684, 0.5433, 0.3342], ["Al", 0.8418, 0.0644, 0.1662], ["Al", 0.3936, 0.2242, 0.5138], ["Al", 0.3567, 0.0166, 0.0842], ["O", 0.6372, 0.0277, 0.3984], ["Al", 0.1377, 0.6536, 0.2604], ["O", 0.4373, 0.6777, 0.1698], ["O", 0.224, 0.7203, 0.3648], ["O", 0.7969, 0.1493, 0.5175], ["O", 0.3746, 0.1111, 0.6027], ["O", 0.8708, 0.9207, 0.4572], ["O", 0.7881, 0.7705, 0.6414], ["O", 0.5852, 0.8861, 0.6742], ["O", 0.6014, 0.4175, 0.7752], ["O", 0.3269, 0.1973, 0.3764], ["O", 0.8741, 0.3939, 0.3239], ["O", 0.6477, 0.5417, 0.0694], ["O", 0.3113, 0.8189, 0.5573], ["Ca", 0.6345, 0.7479, 0.5196], ["Al", 0.9298, 0.7187, 0.6664], ["O", 0.7979, 0.52, 0.7237], ["Ca", 0.1954, 0.3606, 0.371], ["Ca", 0.5931, 0.0406, 0.9502], ["Ca", 0.1001, 0.2034, 0.0828], ["O", 0.5815, 0.5792, 0.5778], ["O", 0.5514, 0.843, 0.0372], ["Ca", 0.4837, 0.4582, 0.4574], ["Ca", 0.8667, 0.7823, 0.2763], ["O", 0.7889, 0.7546, 0.0646], ["O", 0.8166, 0.3234, 0.0088], ["O", 0.222, 0.3442, 0.0362], ["O", 0.8549, 0.1466, 0.3001], ["O", 0.071, 0.8706, 0.9162], ["O", 0.6092, 0.3159, 0.1625], ["O", 0.6662, 0.6776, 0.87], ["O", 0.1835, 0.2977, 0.7277], ["Al", 0.9543, 0.4888, 0.2489], ["Al", 0.1618, 0.4757, 0.0501], ["O", 0.9905, 0.3794, 0.8742], ["O", 0.0177, 0.4544, 0.1087], ["Ca", 0.5993, 0.9071, 0.2481], ["O", 0.9208, 0.7022, 0.815], ["Al", 0.6804, 0.2424, 0.5563], ["O", 0.5591, 0.5321, 0.2945], ["Al", 0.5526, 0.2803, 0.7915], ["Al", 0.695, 0.2562, 0.0518], ["Ca", 0.9045, 0.4595, 0.5184], ["Al", 0.7321, 0.8826, 0.7303], ["O", 0.401, 0.0877, 0.9652], ["O", 0.2933, 0.9557, 0.3722], ["O", 0.0308, 0.0576, 0.5724], ["O", 0.0535, 0.7534, 0.1843], ["Al", 0.5762, 0.4584, 0.1628], ["Ca", 0.3991, 0.2863, 0.0151], ["O", 0.6045, 0.2367, 0.928], ["Ca", 0.9489, 0.0213, 0.8835], ["Al", 0.793, 0.0322, 0.3924], ["Ca", 0.5197, 0.5474, 0.908]]}, "run_times": ["r²SCAN and HSE06 on the channel's crystal in our DFT code (4 atoms): 11 s on 16 vCPUs (Intel Xeon).", "melt and quench of the insulator on the channel with PET-MAD, 10 runs (299 atoms): 815 to 3,025 s each on 16 vCPUs (AMD EPYC, Intel Xeon).", "r²SCAN relaxation of the stack in our DFT code, 10 runs (389 atoms): 316 to 1,166 s each on 16 vCPUs (AMD EPYC, Intel Xeon).", "melt, quench and vibrations of the glass with PET-MAD, on its energy's gradient, 6 runs (115 atoms): 3,771 to 4,023 s each on 4 vCPUs (AMD EPYC).", "r²SCAN relaxation of the glass in our DFT code, 6 runs (115 atoms): 104 to 429 s each on 16 vCPUs (AMD EPYC, Intel Xeon).", "levels of the glass in our DFT code, once with HSE06 and twice with dielectric-dependent PBE0, 6 runs (115 atoms): 161 to 285 s each on 16 vCPUs (AMD EPYC, Intel Xeon)."]}